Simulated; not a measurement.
{"formula": "NbV2S", "space_group": "Cmcm", "property": "orbital make-up of the electronic states", "method": {"name": "r²SCAN, with Löwdin's projections of the states", "program": "our DFT code", "known_error": "In our tests on 61 crystals, our DFT code and VASP agreed within 0.05 eV on a centre and 1 point on a share nine times in ten, but another choice of orbitals often changes a share by 10 to 60% of itself, and typically moves a centre by 0.1 eV, or by 0.3 for an early metal's d and 0.7 for a metal's p."}, "notes": ["Our DFT code projects the states on free atoms' orbitals, made orthogonal by Löwdin's method, and our own script averages over energy, so counts and shares are approximate.", "A shell's centre is the mean energy of the middle 80% of its filled states, over all its element's atoms, and its marks are the means around their 10% and 90% points. Its count includes its share of the bonds, so a formally empty shell has one too.", "Energies are from the Fermi level, and states are counted down to −17 eV. A shell may have gaps between its marks, so its centre is a mean and needn't be a level. Weight in a distant band can pull a mark far out, and the centre too.", "Densities of states are of both spins, and are converged to about 5%, except beside narrow peaks and in dips. Those at the Fermi level are averaged over about 0.1 eV, so beside a steep edge they take in its tail.", "The rest of the states lies in shells that aren't named, such as most elements' outer s, or in no orbital, as between the atoms. Most metals' empty p shells aren't projected on, so their neighbours' counts and shares take in part of that weight."], "structure": {"cell": {"a": 3.283, "b": 9.221, "c": 7.227}, "sites": [["Nb", "4c", 0, 0.0462, 0.25], ["V", "8f", 0, 0.3515, 0.0537], ["S", "4c", 0, 0.7615, 0.25]], "relaxed_in": "r²SCAN", "starting_structure": "a calculated one from the Alexandria database"}, "values": {"filled_shells": {"Nb 4d": {"electrons_per_atom": 4.4, "centre_eV": -2.64, "lower_mark_eV": -6.5, "upper_mark_eV": -0.8}, "V 3d": {"electrons_per_atom": 4.1, "centre_eV": -2.11, "lower_mark_eV": -5.8, "upper_mark_eV": -0.5}, "S 3p": {"electrons_per_atom": 4.3, "centre_eV": -7.3, "lower_mark_eV": -8.4, "upper_mark_eV": -5.3}}, "states_at_the_fermi_level_per_eV_per_atom": 0.88, "mean_states_per_eV_per_atom_in_ranges_from_the_fermi_level": {"−1.5 to 0 eV": 0.62, "−0.3 to 0 eV": 0.72, "0 to 0.3 eV": 0.87, "0 to 1.5 eV": 1.07}, "shares_at_the_fermi_level_percent": {"V 3d": 70, "Nb 4d": 22, "S 3p": 2, "the rest": 6}, "states_at_the_fermi_level_per_eV_per_atom_of_its_element": {"Nb 4d": 0.76, "V 3d": 1.24, "S 3p": 0.058}}, "ground_state": {"method": "r²SCAN", "program": "our DFT code", "energy_above_hull_meV_per_atom": 50, "magnetic_order": "none"}, "notes_on_the_results": {"notes": ["Within 1.5 eV of the Fermi level the density of states, per eV and atom and averaged over about 0.1 eV, is highest (1.57) at +1.25 eV. Within 1.5 eV of the Fermi level it is lowest (0.45) at −0.45 eV."]}, "run_times": {"this_property": ["Our DFT code, r²SCAN single point with density of states (8 atoms, 605 k-points, 3,969-point k-mesh for the density of states): 22 s on 16 vCPUs (AMD EPYC)."]}}